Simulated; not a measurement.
{"formula": "Y6ZnIn", "space_group": "I4/mmm", "property": "magnetic moments under pressure", "method": {"name": "r²SCAN, from cells of slightly less and more volume with the shape and atoms relaxed, at 0 K", "program": "dft", "known_error": "In our tests of r²SCAN on three strongly magnetic metals, the net moment's fall with pressure was within 12% of the measured one in two of them, but three times too small in YFe₂, and in 29 crystals whose d ln m/d ln V was 1 or more, another meta-GGA found no magnetic order in half, and typically differed by a factor of two in the rest."}, "caution": "The crystal's structure or ground state is in some doubt; see the notes after the results.", "values": {"log_moment_slope_with_log_volume": -0.06, "hydrostatic_bulk_modulus_GPa": 49.9}, "structure": {"cell": {"a": 5.311, "c": 16.48}, "sites": [["Y", "4e", 0, 0, 0.2514], ["Y", "8g", 0, 0.5, 0.1083], ["Zn", "2a", 0, 0, 0], ["In", "2b", 0, 0, 0.5]], "relaxed_in": "r²SCAN", "starting_structure": "a calculated one from the Alexandria database"}, "ground_state": {"method": "r²SCAN", "program": "dft", "energy_above_hull_meV_per_atom": 54, "magnetic_order": "antiferromagnetic"}, "notes_on_the_results": {"notes": ["With 2% less and more volume (steps of 0.02 in ln V), and the shape and atoms relaxed, in the same magnetic order, the pressure changes by +1.03 and −0.96 GPa, which is a bulk modulus of 49.9 GPa. Each 1% of volume changes a by 0.30% and c by 0.41%.", "The integral of the spin density's size, which is 0.68 μB per atom, changes by +0.07% when squeezed and by −0.19% when stretched, so d ln m/d ln V is −0.06.", "The remaining notes are on the crystal's structure and ground state.", "DFT often gives a metal weak moments that the real one lacks, so this one's may not be real."]}, "run_times": {"this_property": ["r²SCAN relaxation in a fixed cell, 7 runs (16 atoms, 196 k-points, spin-polarised): from 20 s (2 steps) to 33 s (3 steps) on 16 vCPUs (AMD EPYC), summing to 3.4 min."]}}